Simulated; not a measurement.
{"formula": "SrGa2As2", "space_group": "P2/m", "property": "surface energy and band edges", "of": {"face": "(2 1 0)", "termination": "Ga, with 2 Ga at 0.24 Å beneath it as cut"}, "method": {"name": "r²SCAN on a slab, with HSE06 for the band edges that are marked so", "program": "dft", "known_error": "In our tests on ten faces, ionisation energies were on average 0.4 eV off in HSE06 and 0.8 in r²SCAN, and up to 1.1 and 1.7 too low (MgO), and seven faces' affinities 0.3 and 0.4 eV off on average, and up to 0.9 and 1.2; the surface energy is untested."}, "notes": ["The cut breaks 5.1 Ga–As (2.53 to 2.55 Å) and 5.1 Sr–As (3.09 to 3.17 Å) bonds per nm², for the two new faces together.", "The slab is bare and stoichiometric. A learned potential (PET-OMat) chose its cut and starting positions, from which r²SCAN relaxed it, with its middle held. A reconstruction may have been missed."], "values": {"surface_energy_J_per_m2": 0.48, "ionisation_energy_eV": 3.44, "electron_affinity_eV": 2.85, "ionisation_energy_hse06_eV": 3.54, "electron_affinity_hse06_eV": 2.71, "gap_at_face_eV": 0.59, "tensile_surface_stress_averaged_over_directions_N_per_m": 0.3, "outer_atoms_move_out_from_slab_middle_A": {"Ga": -0.63}}, "structure": {"cell": {"a": 9.621, "b": 4.056, "c": 12.559, "beta": 95.84}, "sites": [["Sr", "1a", 0, 0, 0], ["Sr", "1g", 0.5, 0, 0.5], ["Sr", "2n", 0.2011, 0.5, 0.2758], ["Ga", "2m", 0.1077, 0, 0.5633], ["Ga", "2m", 0.4, 0, 0.0533], ["Ga", "2n", 0.196, 0.5, 0.8238], ["Ga", "2n", 0.3932, 0.5, 0.7198], ["As", "2m", 0.0522, 0, 0.7576], ["As", "2m", 0.4504, 0, 0.2536], ["As", "2n", 0.244, 0.5, 0.0236], ["As", "2n", 0.2594, 0.5, 0.5343]], "relaxed_in": "r²SCAN", "starting_structure": "a calculated one from the Materials Project", "slab": {"atoms": 120, "thickness_A": 18.6, "surface_cell": {"a": 12.56, "b": 12.58, "gamma": 85.5}}}, "ground_state": {"method": "r²SCAN", "program": "dft", "energy_above_hull_meV_per_atom": 0, "magnetic_order": "none"}, "notes_on_the_results": {"notes": ["The remaining notes are on the crystal's structure and ground state.", "At its size, the gap in r²SCAN is typically 20 to 40% too narrow, by our tests, and can be under half the real one."]}, "run_times": {"this_property": ["The learned potential PET-OMat, first guess at the structure, which DFT may not use (20 atoms): 8 s on 4 vCPUs (AMD EPYC).", "The learned potential PET-OMat, screening and relaxations of candidate slabs, 3 runs (at most 128 atoms): from 74 s (1 face) to 12 min (14 faces) on 16 vCPUs (AMD EPYC), summing to 16 min.", "r²SCAN single point, 10 runs: from 16 s (20 atoms, 70 k-points) to 2.7 min (120 atoms, 9 k-points, cell with vacuum) on 16 vCPUs (AMD EPYC), summing to 8.3 min.", "r²SCAN single point, 7 runs: from 20 s (20 atoms, 21 k-points, cell with vacuum) to 52 s (40 atoms, 4 k-points, cell with vacuum) on 4 vCPUs, summing to 4.0 min.", "r²SCAN relaxation in a fixed cell, 2 runs (20 atoms, 18 k-points, cell with vacuum, 5 steps): 52 to 77 s each on 4 vCPUs (Intel Xeon 6975P-C).", "r²SCAN relaxation in a fixed cell, 5 runs (cell with vacuum): from 53 s (40 atoms, 18 k-points, 6 steps) to 2.2 min (120 atoms, 4 k-points, 5 steps) on 16 vCPUs (AMD EPYC), summing to 6.9 min.", "r²SCAN relaxation in a fixed cell (80 atoms, 4 k-points, cell with vacuum, 5 steps): 6 s on one H100 GPU.", "r²SCAN single point with band energies, 4 runs (cell with vacuum): from 71 s (40 atoms, 21 k-points, bands at 21 k-points) to 3.7 min (120 atoms, 9 k-points, bands at 14 k-points) on 16 vCPUs (AMD EPYC), summing to 8.2 min.", "r²SCAN single point with band energies, 2 runs (20 atoms, bands at 1 k-point): 25 s (36 k-points) and 25 s (48 k-points) on 4 vCPUs (AMD EPYC).", "HSE06 single point with band energies (20 atoms, 36 k-points, bands at 2 k-points): 36 s on 32 vCPUs (AMD EPYC).", "HSE06 single point, 4 runs (cell with vacuum): from 47 s (20 atoms, 8 k-points) to 7.9 min (80 atoms, 4 k-points) on 16 vCPUs (AMD EPYC), summing to 12 min.", "Together these used 15 vCPU-hours and 6 s of an H100.", "These runs were for 4 cuts of its faces together."]}}